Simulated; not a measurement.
{"formula": "Eu", "space_group": "Im-3m", "property": "the elastic constants, and the bulk, shear and Young's moduli", "method": {"name": "small strains, starting from the crystal as relaxed in AM05", "program": "VASP 6.6.1", "run_in": "AM05", "as_run": ["VASP strained the relaxed crystal, in AM05."], "in_general": "The cell is strained slightly along each independent direction, its atoms are relaxed, and the elastic constants are read from the stresses, in the ground state's own method and magnetic order. The moduli are Hill's means for a dense polycrystal at 0 K. They say how a perfect crystal gives at first, and nothing of when it yields or breaks. Our DFT code, VASP or ABINIT gives the forces and stresses, and our own scripts fit the constants to them. Outside our DFT code they also relax the atoms, and they correct VASP's stress for its cutoff."}, "notes": ["VASP strained the relaxed crystal, in AM05."], "caution": "Some of these results are doubtful; see the notes after them.", "values": {"bulk_modulus_in_GPa": 16, "shear_modulus_in_GPa": 10, "Young's_modulus_in_GPa": 25}, "structure": {"cell": {"a": 4.267}, "sites": [["Eu", "2a", 0, 0, 0]], "relaxed_in": "AM05", "starting_structure": "a measured one from the Crystallography Open Database"}, "notes_on_the_results": {"notes": ["Elastic constants in GPa (atoms relaxed under strains of about 2%, averaged over magnetic domains): C₁₁ = 20.2, C₁₂ = 13.4, C₄₄ = 19.8.", "A polycrystal, by Hill's mean: bulk modulus 15.7 GPa, shear modulus 10.0 GPa, Young's modulus 24.7 GPa, Poisson's ratio 0.24. The crystal is so anisotropic that the mean is only a rough guide, since Reuss's and Voigt's bounds put the shear modulus between 6.8 and 13.3 GPa."]}, "run_times": {"this_calculation": ["The learned potential PET-OMat, finite-difference Hessian to precondition DFT's relaxation, 7 runs (4 atoms): 9 to 10 s each on 4 vCPUs (AMD EPYC), summing to 67 s.", "VASP, AM05 relaxation in a fixed cell for the elastic constants, 7 runs (4 atoms, 2,400 k-points, spin-polarised): from 18 min (2 steps) to 92 min (4 steps) on 16 vCPUs (AMD EPYC), summing to 7.0 h.", "Together these used 112 vCPU-hours."]}}